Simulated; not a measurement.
{"material": "amorphous SiO₂/largely crystalline HfO₂ with an oxide layer of 75% Nb and 25% Be", "family": "dipole layers between amorphous silica and largely crystalline hafnia", "design": {"dopant": "Nb", "codopant": "Be", "share": 25}, "added_cations_1e14_per_cm2": {"Be": 1.81, "Nb": 5.44}, "method": "Learned potentials made this structure. NEP89 quenched the two films, and PET-MAD relaxed them, and then, with every mass set to 25 u, melted the middle of the stack at 5000 K, held it at 3200 K for 4.5 ps, cooled it to 1400 K in 9 ps and then to 100 K, and relaxed it. r²SCAN at 500 eV (PAW, Γ point, dipole correction) then relaxed it for up to 12 steps, towards 0.12 eV/Å. Atoms tagged 0 stayed where the potentials put them, and those tagged 2 moved as one body. The undoped stacks' and crystalline oxides' values were calculated beforehand in the DFT code, with the same PAW files. A threshold shift is the vacuum step of a blank, which is the same stack with a layer of HfO₂, less this stack's.", "check_against_measurements": "This method missed its check: for six elements, differences between mean shifts were 0.32 V off, where 0.25 was allowed and predicting no change gives 0.44. That supports a large change's direction, and not its size. The other quantities are unchecked. No measured shift was compared for Be. No measured shift was compared for Nb.", "limits": "There is no silicon channel, gate metal or fixed charge, and the layer was put at the interface by hand. The potentials have no explicit long-range electrostatics. PET-MAD's energies favour large dipoles more than r²SCAN's do, so it probably exaggerates differences between layers. The slab's free faces can set its gap. The melt's height is fixed by an assumed volume for each oxide, which the added thickness mostly repeats.", "note": "This is one small glass. Its step scatters from glass to glass by 0.6 to 1.2 V, depending on the layer, so only the mean of many is a prediction. A state's shares are as the DFT code divides it among the atoms, and another division would give other shares.", "zero_of_the_shifts": "The blank only adds HfO₂ to HfO₂, which should shift nothing, yet its vacuum step lies 0.26 ± 0.05 V from that of the stack with no layer, for an unknown cause. So the zero of these shifts is unsure by about that much, and those from the blank were mostly more negative than the measured ones. This layer's mean shift is negative from the blank and positive from the stack with no layer, so the calculation doesn't show which way it moves a threshold.", "threshold_shift_of_all_cells_V": {"mean": -0.161, "standard_error": 0.064, "cells": 128, "mean_from_the_stack_with_no_layer": 0.104}, "r2SCAN": {"vacuum_step_hafnia_less_silica_eV": -2.72, "slab_gap_eV": 2.139, "highest_filled_state_shares": {"O": 0.94, "Si": 0.04, "Hf": 0.0, "Nb": 0.0, "Be": 0.01}, "lowest_empty_state_shares": {"O": 0.33, "Si": 0.0, "Hf": 0.02, "Nb": 0.64, "Be": 0.0}, "threshold_shift_V": 1.924, "largest_force_left_eV_per_angstrom": 0.048, "dopants": {"Be": {"effective_coordination_number": 3.33, "oxygen_bond_angstrom": 1.617, "share_of_its_oxygens_on_Si": 0.5, "share_of_its_oxygens_on_Hf": 0.0}, "Nb": {"effective_coordination_number": 4.43, "oxygen_bond_angstrom": 1.905, "share_of_its_oxygens_on_Si": 0.08, "share_of_its_oxygens_on_Hf": 0.67}}, "Si_O_Si_bridges": 43, "oxygens_on_one_Si": 10, "O_O_bonds": 0}, "structure_from_the_learned_potentials": {"cell_angstrom": [10.5, 10.5, 29.0], "elements": "O Si O O Si O O O Si O O O Si Si O O Si O O Si Si Si O O O O O O O Si Si O O Si O Si Si O Si O O O O O O O Si O O Si O Si O Si O Si O O O Si O O O Si O O Si Si O O O O O O Hf O O Hf O Hf O Hf O O Hf O O O O O O Hf O O Hf Hf O O Hf O Hf O O O O O O Hf Hf Hf O Hf O Hf Hf O Hf O O O O Hf O O O Hf Hf O O Hf O O O Hf O O Hf O O O Hf O O O O Nb O O Nb O Nb O O O Be O O O O Be O O O O O Nb Nb O Nb", "tags": "1110100111100111100000000110110111001101000010001111101001101001000010112221222212112121221121211111221121111122211211221122122112221211122212211111111111111111111111111", "positions_angstrom": [[0.813, 8.441, 12.214], [5.335, 10.263, 17.05], [5.941, 6.11, 9.011], [5.727, 4.44, 7.228], [2.209, 8.556, 11.354], [9.86, 3.636, 5.829], [4.069, 10.345, 7.567], [8.869, 8.91, 13.014], [0.545, 2.376, 11.664], [6.854, 3.762, 9.526], [3.195, 7.613, 12.24], [3.89, 1.062, 5.225], [5.192, 7.603, 6.013], [6.113, 0.586, 11.891], [0.91, 5.581, 10.216], [3.194, 5.838, 9.05], [1.714, 6.482, 9.18], [2.062, 2.992, 5.577], [9.553, 6.292, 5.987], [6.739, 4.906, 8.386], [4.602, 10.347, 6.022], [10.162, 10.208, 6.455], [0.714, 2.523, 7.765], [4.682, 3.587, 5.141], [3.867, 2.398, 7.483], [6.166, 7.902, 12.462], [2.143, 2.203, 11.976], [0.279, 1.008, 5.657], [8.696, 2.006, 8.955], [8.409, 8.564, 9.288], [3.622, 2.554, 5.864], [1.881, 7.986, 9.839], [4.641, 1.334, 12.124], [5.932, 8.316, 10.938], [6.201, 0.14, 6.19], [4.479, 6.776, 8.856], [9.737, 8.242, 11.849], [0.399, 1.571, 10.27], [4.22, 1.172, 8.509], [3.294, 1.311, 9.783], [7.399, 4.626, 5.253], [4.439, 8.884, 5.315], [8.222, 4.952, 7.7], [5.248, 6.187, 5.218], [5.834, 1.449, 8.854], [1.017, 6.368, 7.694], [5.783, 4.693, 5.636], [9.318, 7.638, 8.322], [9.558, 6.589, 11.744], [0.201, 5.422, 11.654], [2.667, 10.084, 11.497], [3.22, 1.104, 11.393], [10.268, 1.703, 12.933], [8.778, 4.847, 6.153], [7.284, 7.83, 10.149], [7.301, 9.563, 6.692], [8.658, 9.953, 5.914], [10.342, 3.837, 11.614], [10.043, 8.524, 15.576], [10.303, 7.266, 7.078], [7.118, 1.642, 11.123], [10.142, 0.188, 8.009], [4.367, 7.405, 7.383], [7.153, 2.159, 9.574], [7.586, 9.566, 8.295], [0.325, 8.695, 6.424], [10.347, 1.604, 8.776], [0.586, 2.57, 6.149], [5.502, 7.407, 16.275], [6.732, 8.081, 6.29], [9.454, 9.046, 10.449], [4.614, 7.839, 10.072], [8.663, 9.399, 21.845], [5.164, 6.676, 22.044], [1.664, 8.151, 23.43], [7.067, 5.359, 20.234], [3.406, 1.755, 23.854], [10.41, 0.314, 22.324], [5.157, 4.147, 21.847], [10.41, 5.563, 22.331], [5.193, 6.502, 18.853], [5.166, 8.15, 23.434], [6.404, 2.931, 19.658], [6.819, 10.251, 16.528], [6.912, 0.312, 22.331], [4.102, 10.043, 16.086], [6.909, 1.752, 23.859], [6.8, 0.28, 20.304], [10.414, 9.446, 23.797], [1.662, 6.676, 22.042], [7.522, 8.173, 19.783], [8.525, 3.176, 19.811], [1.66, 1.427, 22.038], [1.363, 4.404, 18.334], [8.658, 2.899, 23.435], [10.184, 4.49, 16.744], [5.231, 9.545, 18.507], [9.187, 0.351, 15.117], [2.837, 0.98, 16.634], [7.594, 8.161, 14.818], [1.658, 2.898, 23.431], [6.917, 9.446, 23.807], [3.213, 5.368, 20.218], [3.565, 5.612, 15.128], [3.413, 7.006, 23.854], [2.009, 1.49, 18.452], [3.492, 0.21, 20.268], [8.51, 6.462, 19.366], [1.768, 3.076, 19.718], [5.062, 8.179, 19.885], [10.41, 1.752, 23.855], [3.411, 5.563, 22.329], [8.662, 6.677, 22.043], [5.098, 4.556, 19.707], [1.653, 6.4, 19.207], [8.66, 1.429, 22.042], [1.75, 9.805, 19.489], [10.46, 10.483, 20.22], [3.416, 9.449, 23.805], [10.415, 7.004, 23.858], [9.111, 9.798, 17.74], [8.573, 9.966, 19.656], [5.169, 9.397, 21.849], [5.162, 1.425, 22.045], [8.838, 4.488, 18.368], [8.664, 8.15, 23.432], [6.911, 5.562, 22.332], [10.332, 5.94, 20.184], [1.546, 0.956, 15.144], [3.411, 0.313, 22.328], [6.901, 4.195, 23.808], [1.668, 9.398, 21.844], [7.961, 6.938, 17.486], [5.158, 2.9, 23.433], [9.655, 2.37, 16.571], [4.917, 1.342, 17.637], [5.12, 1.315, 19.68], [8.652, 4.149, 21.85], [6.915, 7.002, 23.859], [1.658, 4.147, 21.848], [2.52, 6.667, 13.783], [10.403, 4.194, 23.805], [3.406, 4.198, 23.805], [2.796, 6.872, 17.519], [8.398, 1.435, 18.738], [5.476, 3.23, 16.236], [3.85, 2.869, 19.927], [8.831, 5.369, 15.528], [0.901, 8.143, 16.651], [1.806, 9.756, 17.388], [7.407, 6.604, 15.796], [4.006, 2.435, 15.51], [6.091, 4.963, 15.645], [3.079, 8.1, 19.852], [8.989, 9.119, 14.572], [0.31, 6.377, 17.235], [1.168, 5.59, 12.941], [0.621, 3.649, 15.112], [6.7, 10.42, 13.21], [7.069, 8.883, 13.269], [4.66, 4.275, 17.681], [2.016, 7.926, 15.174], [7.03, 2.308, 16.302], [0.647, 8.164, 18.92], [10.392, 2.755, 20.195], [4.328, 6.136, 16.767], [0.04, 1.898, 14.784], [5.787, 9.927, 10.79], [8.415, 0.799, 16.823]]}, "structure_after_r2SCAN": {"cell_angstrom": [10.5, 10.5, 29.0], "elements": "O Si O O Si O O O Si O O O Si Si O O Si O O Si Si Si O O O O O O O Si Si O O Si O Si Si O Si O O O O O O O Si O O Si O Si O Si O Si O O O Si O O O Si O O Si Si O O O O O O Hf O O Hf O Hf O Hf O O Hf O O O O O O Hf O O Hf Hf O O Hf O Hf O O O O O O Hf Hf Hf O Hf O Hf Hf O Hf O O O O Hf O O O Hf Hf O O Hf O O O Hf O O Hf O O O Hf O O O O Nb O O Nb O Nb O O O Be O O O O Be O O O O O Nb Nb O Nb", "tags": "1110100111100111100000000110110111001101000010001111101001101001000010112221222212112121221121211111221121111122211211221122122112221211122212211111111111111111111111111", "positions_angstrom": [[0.736, 8.352, 12.242], [4.948, 10.082, 17.017], [5.926, 6.091, 9.034], [5.727, 4.44, 7.228], [2.125, 8.517, 11.362], [9.86, 3.636, 5.829], [4.069, 10.345, 7.567], [8.752, 8.755, 13.028], [0.489, 2.306, 11.652], [6.861, 3.765, 9.533], [3.118, 7.56, 12.228], [3.89, 1.062, 5.225], [5.192, 7.603, 6.013], [6.066, 0.569, 11.879], [0.898, 5.518, 10.197], [3.191, 5.842, 9.074], [1.699, 6.456, 9.178], [2.062, 2.992, 5.577], [9.553, 6.292, 5.987], [6.739, 4.906, 8.386], [4.602, 10.347, 6.022], [10.162, 10.208, 6.455], [0.714, 2.523, 7.765], [4.682, 3.587, 5.141], [3.867, 2.398, 7.483], [6.061, 7.87, 12.412], [2.08, 2.146, 12.005], [0.279, 1.008, 5.657], [8.696, 1.996, 8.996], [8.399, 8.556, 9.279], [3.622, 2.554, 5.864], [1.801, 7.958, 9.852], [4.576, 1.276, 12.115], [5.902, 8.313, 10.891], [6.201, 0.14, 6.19], [4.479, 6.776, 8.856], [9.654, 8.158, 11.845], [0.413, 1.504, 10.259], [4.22, 1.172, 8.509], [3.275, 1.273, 9.782], [7.399, 4.626, 5.253], [4.439, 8.884, 5.315], [8.222, 4.952, 7.7], [5.248, 6.187, 5.218], [5.828, 1.454, 8.867], [1.017, 6.368, 7.694], [5.783, 4.693, 5.636], [9.318, 7.638, 8.322], [9.481, 6.513, 11.668], [0.116, 5.34, 11.588], [2.574, 10.048, 11.511], [3.155, 1.057, 11.382], [10.143, 1.607, 12.871], [8.778, 4.847, 6.153], [7.26, 7.82, 10.127], [7.301, 9.563, 6.692], [8.658, 9.953, 5.914], [10.263, 3.753, 11.559], [9.782, 8.385, 15.617], [10.303, 7.266, 7.078], [7.068, 1.655, 11.151], [10.142, 0.188, 8.009], [4.367, 7.405, 7.383], [7.144, 2.161, 9.589], [7.586, 9.566, 8.295], [0.325, 8.695, 6.424], [10.347, 1.604, 8.776], [0.586, 2.57, 6.149], [5.191, 7.279, 16.275], [6.732, 8.081, 6.29], [9.412, 9.022, 10.478], [4.579, 7.867, 10.041], [8.235, 9.18, 21.838], [4.735, 6.457, 22.037], [1.236, 7.931, 23.423], [6.664, 5.149, 20.224], [2.977, 1.536, 23.847], [9.982, 0.095, 22.317], [4.728, 3.928, 21.841], [9.982, 5.344, 22.324], [4.811, 6.322, 18.865], [4.738, 7.93, 23.428], [5.978, 2.726, 19.681], [6.441, 10.08, 16.526], [6.483, 0.093, 22.324], [3.736, 9.894, 16.02], [6.481, 1.533, 23.852], [6.365, 0.061, 20.292], [9.985, 9.226, 23.79], [1.233, 6.457, 22.035], [7.142, 7.982, 19.752], [8.099, 2.989, 19.784], [1.232, 1.207, 22.031], [0.953, 4.183, 18.343], [8.229, 2.68, 23.428], [9.789, 4.315, 16.707], [4.798, 9.356, 18.466], [8.852, 0.184, 15.088], [2.46, 0.804, 16.62], [7.354, 8.043, 14.806], [1.23, 2.679, 23.424], [6.488, 9.227, 23.8], [2.805, 5.168, 20.212], [3.293, 5.489, 15.109], [2.985, 6.787, 23.847], [1.584, 1.297, 18.435], [3.08, 0.0, 20.262], [8.103, 6.256, 19.344], [1.335, 2.852, 19.71], [4.648, 8.006, 19.87], [9.982, 1.532, 23.848], [2.983, 5.344, 22.322], [8.234, 6.457, 22.036], [4.678, 4.359, 19.693], [1.259, 6.174, 19.166], [8.232, 1.21, 22.035], [1.347, 9.582, 19.48], [10.041, 10.252, 20.211], [2.987, 9.229, 23.799], [9.986, 6.784, 23.851], [8.729, 9.641, 17.719], [8.155, 9.787, 19.619], [4.74, 9.178, 21.842], [4.733, 1.206, 22.038], [8.432, 4.299, 18.348], [8.236, 7.931, 23.425], [6.482, 5.342, 22.325], [9.918, 5.753, 20.174], [1.153, 0.756, 15.162], [2.982, 0.093, 22.321], [6.473, 3.975, 23.802], [1.239, 9.178, 21.838], [7.656, 6.789, 17.458], [4.729, 2.681, 23.427], [9.246, 2.208, 16.536], [4.538, 1.163, 17.618], [4.699, 1.118, 19.659], [8.224, 3.93, 21.844], [6.487, 6.783, 23.853], [1.23, 3.928, 21.841], [2.355, 6.605, 13.721], [9.975, 3.975, 23.798], [2.978, 3.978, 23.799], [2.457, 6.665, 17.512], [7.962, 1.257, 18.718], [5.099, 3.063, 16.214], [3.425, 2.664, 19.912], [8.476, 5.216, 15.484], [0.65, 7.927, 16.639], [1.527, 9.537, 17.411], [7.091, 6.483, 15.765], [3.596, 2.294, 15.526], [5.762, 4.828, 15.725], [2.681, 7.897, 19.862], [8.775, 8.966, 14.579], [-0.011, 6.165, 17.196], [1.035, 5.487, 12.917], [0.278, 3.463, 15.121], [6.625, 10.379, 13.203], [6.929, 8.83, 13.24], [4.286, 4.094, 17.677], [1.757, 7.765, 15.154], [6.638, 2.133, 16.269], [0.282, 7.949, 18.872], [9.956, 2.542, 20.2], [4.031, 5.975, 16.752], [-0.316, 1.728, 14.74], [5.791, 9.927, 10.756], [8.042, 0.629, 16.787]]}, "run_times": ["melt and quench of 2 cells with the learned potential PET-MAD, 64 runs (169 atoms): 3,645 to 6,798 s each on 4 vCPUs (AMD EPYC).", "r²SCAN relaxation, 128 runs (169 atoms): 113 to 1,267 s each on 16 vCPUs (AMD EPYC, Intel Xeon).", "HSE06 single point, 4 runs (169 atoms): 490 to 841 s each on 16 vCPUs (AMD EPYC, Intel Xeon)."]}